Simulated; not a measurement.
{"formula": "TiFeRhAl", "space_group": "F-43m", "property": "point defect", "of": {"defect": "C on Al's site"}, "method": {"name": "HSE06 supercell at one k-point, with the atoms held where r²SCAN left them after a search in PBEsol, and corrected for its size", "program": "VASP 6.6.1, with our DFT code for the band gap and the permittivities, and pydefect 0.10.1 for the correction"}, "notes": ["The remaining notes are on the crystal's structure and ground state.", "In an intermetallic compound, boride, carbide or silicide of a transition metal, the gap in r²SCAN can be too wide as well as too narrow."], "caution": "Some of these results are doubtful; see the notes after them.", "structure": {"cell": {"a": 5.924}, "sites": [["Ti", "4a", 0, 0, 0], ["Fe", "4c", 0.25, 0.25, 0.25], ["Rh", "4d", 0.75, 0.75, 0.75], ["Al", "4b", 0.5, 0.5, 0.5]], "relaxed_in": "r²SCAN", "starting_structure": "a calculated one from the Open Quantum Materials Database"}, "values": {"stable_charges": null, "transition_levels": null}, "ground_state": {"method": "r²SCAN", "program": "our DFT code", "energy_above_hull_meV_per_atom": 0, "magnetic_order": "none"}, "notes_on_the_results": {"notes": ["Charges from +1 to −1 were calculated, in a supercell of 64 atoms whose images lie 10.3 Å apart. There, at one mean-value k-point, away from Γ, VASP relaxed ten defect structures with PBEsol, and then, with r²SCAN, the best at each charge that the defect held. A relaxation stops, often at its first step in the second functional, once it is predicted to gain under 4 meV more in the first or 8 meV in the second, and that gain is counted. One that runs out of steps may have up to 50 meV left. The size correction (after Kumagai and Oba) uses a static permittivity of 54. Across a direct gap of only 0.40 eV that permittivity may be too large, and so the correction too small.", "VASP then ran HSE06 on two of the defect's structures and on the perfect cell, with the atoms held. Those are the states that were stable in r²SCAN or might become so, and the hybrid hasn't tested any other charge. The valence-band top is the perfect cell's highest level, moved by r²SCAN's step from its k-point to the true top, and the gap of 1.3 eV is HSE06's by our DFT code.", "Its levels in HSE06 aren't settled, since not every run finished soundly.", "Counting from the valence-band top, the study from r²SCAN's energies, in the same gap, has (+1/0) not settled.", "These further numbers aren't settled. HSE06 has only a state at a charge of +1, and so no level."], "on_the_method": {"known_error": "Twenty donors' levels were 0.13 eV from measured ones on average, but the eight deeper than 0.1 eV were 0.3 off and the worst 1.2."}}, "run_times": {"this_property": ["Our DFT code, r²SCAN single point (4 atoms, 6×6×6 k-mesh): 3 s on 4 vCPUs (AMD EPYC).", "Our DFT code, HSE06 single point with band energies (4 atoms, 7×7×7 k-mesh, bands at 3 k-points): 51 s on 16 vCPUs (Intel Xeon).", "Our DFT code, r²SCAN single point with band energies (4 atoms, 7×7×7 k-mesh, bands at 4 k-points): 7 s on 4 vCPUs (Intel Xeon).", "Our DFT code, r²SCAN DFPT Γ-point phonons, permittivity and Born charges with their ground state (4 atoms, 9×9×9 k-mesh, 14×14×14 k-mesh for the density and further k-points of its own for the field's response): 73 s on 4 vCPUs (AMD EPYC).", "pydefect, finite-size charge corrections, 9 runs: 2 to 3 s each on 4 vCPUs, summing to 20 s.", "Its runs, timed or not, include those on the perfect crystal, and the semilocal search for the defect's structures."]}}